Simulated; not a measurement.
{"formula": "C6H3N3O9", "space_group": "P2_1", "property": "orbital make-up of the electronic states", "method": {"name": "r²SCAN+rVV10, with Löwdin's projections of the states", "program": "our DFT code", "known_error": "In our tests on 61 crystals, our DFT code and VASP agreed within 0.05 eV on a centre and 1 point on a share nine times in ten, but another choice of orbitals often changes a share by 10 to 60% of itself, and typically moves a centre by 0.1 eV, or by 0.3 for an early metal's d and 0.7 for a metal's p."}, "notes": ["Our DFT code projects the states on free atoms' orbitals, made orthogonal by Löwdin's method, and our own script averages over energy, so counts and shares are approximate.", "A shell's centre is the mean energy of the middle 80% of its filled states, over all its element's atoms, and its marks are the means around their 10% and 90% points. Its count includes its share of the bonds, so a formally empty shell has one too.", "Energies are from the valence-band top, and states are counted down to −12 eV. A shell may have gaps between its marks, so its centre is a mean and needn't be a level. Weight in a distant band can pull a mark far out, and the centre too.", "The shares of the highest filled and the lowest empty state are means over any states that are degenerate with them. Those within 0.3 eV can differ, since a flatter band nearby can outweigh that state.", "The rest of the states lies in shells that aren't named, such as most elements' outer s, or in no orbital, as between the atoms.", "The remaining notes are on the crystal's structure and ground state.", "In a crystal of molecules, the gap in r²SCAN+rVV10 was typically 35 to 45% narrower than by G₀W₀ in our tests."], "caution": "Some of these results are doubtful; see the notes after them.", "structure": {"cell": {"a": 8.057, "b": 6.166, "c": 9.035, "beta": 108.01}, "sites": [["C", "2a", 0.0562, 0, 0.181], ["C", "2a", 0.0661, 0.8833, 0.715], ["C", "2a", 0.1159, 0.3453, 0.3297], ["C", "2a", 0.121, 0.5505, 0.866], ["C", "2a", 0.1754, 0.1486, 0.28], ["C", "2a", 0.1859, 0.7354, 0.8126], ["H", "2a", 0.2385, 0.8191, 0.1713], ["H", "2a", 0.3435, 0.42, 0.4416], ["H", "2a", 0.3787, 0.8878, 0.7949], ["O", "2a", 0.0358, 0.2186, 0.5999], ["O", "2a", 0.1079, 0.8242, 0.1276], ["O", "2a", 0.2241, 0.4845, 0.4168], ["O", "2a", 0.2319, 0.2182, 0.9642], ["O", "2a", 0.29, 0.0681, 0.6643], ["O", "2a", 0.3388, 0.506, 0.0969], ["O", "2a", 0.3546, 0.7626, 0.8554], ["O", "2a", 0.4084, 0.9333, 0.2801], ["O", "2a", 0.4617, 0.2308, 0.411], ["N", "2a", 0.132, 0.0671, 0.6565], ["N", "2a", 0.2398, 0.4152, 0.9823], ["N", "2a", 0.3553, 0.1025, 0.3252]], "relaxed_in": "r²SCAN+rVV10", "starting_structure": "a measured one from the Crystallography Open Database"}, "values": {"filled_shells": {"C 2p": {"electrons_per_atom": 2.2, "centre_eV": -5.41, "lower_mark_eV": -9.5, "upper_mark_eV": -0.6}, "H 1s": {"electrons_per_atom": 0.3, "centre_eV": -8.44, "lower_mark_eV": -10.8, "upper_mark_eV": -4.1}, "O 2p": {"electrons_per_atom": 4.4, "centre_eV": -3.97, "lower_mark_eV": -8.6, "upper_mark_eV": -1.2}, "N 2p": {"electrons_per_atom": 1.8, "centre_eV": -7.74, "lower_mark_eV": -8.6, "upper_mark_eV": -6.3}}, "shares_within_0.3_eV_of_the_valence_band_top_percent": {"C 2p": 53, "O 2p": 45, "N 2p": 1, "the rest": 1}, "shares_within_0.3_eV_of_the_conduction_band_bottom_percent": {"O 2p": 50, "N 2p": 30, "C 2p": 17, "the rest": 2}, "shares_of_the_highest_filled_state_percent": {"C 2p": 57, "O 2p": 41, "the rest": 1}, "shares_of_the_lowest_empty_state_percent": {"O 2p": 47, "N 2p": 28, "C 2p": 23, "the rest": 2}}, "ground_state": {"method": "r²SCAN+rVV10", "program": "our DFT code", "energy_above_hull_meV_per_atom": 625, "magnetic_order": "none"}, "notes_on_the_results": {"notes": ["What a shell has below the lowest energy that is counted, as in the 2s bands of N, O and F, is left out, so its count can be short. That limit may run through a band here, so the marks and centres of H 1s may depend on it.", "The remaining notes are on the crystal's structure and ground state.", "Its volume ends 7% smaller and its cell's c ends 7% shorter than in the measured structure from which it began. The calculation leaves out thermal and zero-point expansion."]}, "run_times": {"this_property": ["Our DFT code, r²SCAN+rVV10 single point with density of states (42 atoms, 48 k-points, 504-point k-mesh for the density of states): 2.2 min on 16 vCPUs (Intel Xeon)."]}}